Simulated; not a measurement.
{"formula": "BaPd2In", "space_group": "Pmmn", "property": "plasma frequency and Fermi velocity", "method": {"name": "r²SCAN", "program": "The DFT code and BoltzTraP2 26.3.1", "known_error": "In our tests on 28 metals, its plasma frequencies missed the measured ones by 13% in the median and were mostly too high, most of all in the magnets Fe and FeSn, at 1.7 and 2.6 times the measured."}, "notes": ["BoltzTraP2 interpolated the bands from 450 irreducible k-points. The sums over the Fermi surface are at 300 K, without spin–orbit coupling. The plasma frequency is Drude's, unscreened. All electrons are taken to have one mean free path λ, which isn't calculated. Correlations that make electrons heavier are left out."], "values": {"plasma_frequency_eV": 4.29, "rms_fermi_velocity_1e5_m_per_s": 7.51, "resistivity_times_mean_free_path_1e-16_ohm_m2": 21.1, "lowest_plasma_frequency_eV": 2.12, "highest_plasma_frequency_eV": 5.72, "resistivity_times_mean_free_path_along_best_axis_1e-16_ohm_m2": 12.7, "resistivity_times_mean_free_path_along_worst_axis_1e-16_ohm_m2": 59.9}, "structure": {"origin_choice": 2, "cell": {"a": 4.639, "b": 7.288, "c": 6.129}, "sites": [["Ba", "2a", 0.25, 0.25, 0.1472], ["Pd", "4e", 0.25, 0.0561, 0.6216], ["In", "2b", 0.25, 0.75, 0.3587]], "relaxed_in": "r²SCAN", "starting_structure": "a calculated one from the Open Quantum Materials Database"}, "ground_state": {"method": "r²SCAN", "program": "dft", "energy_above_hull_meV_per_atom": 0, "magnetic_order": "none"}, "notes_on_the_results": {"notes": ["The plasma frequency is 5.72 eV along a, 4.24 along b and 2.12 along c, with a root mean square of 4.29. On their own k-mesh, these sums have 0.32 states per eV and atom at the Fermi level.", "The resistivity times λ is 12.7 × 10⁻¹⁶ Ω m² along a, 21.2 along b and 59.9 along c, with a harmonic mean of 21.1."]}, "run_times": {"this_property": ["r²SCAN single point with band energies (8 atoms, 224 k-points, bands at 75 k-points): 15 s on 4 vCPUs (AMD EPYC).", "r²SCAN single point with band energies, 4 runs (8 atoms, 224 k-points): from 10 s (bands at 180 k-points) to 17 s (bands at 320 k-points) on 16 vCPUs (AMD EPYC), summing to 56 s.", "BoltzTraP2, band interpolation and Boltzmann transport, 3 runs (8 atoms, 4 bands): from 4 s (75 irreducible k-points) to 5 s (450 irreducible k-points) on 4 vCPUs (AMD EPYC), summing to 13 s.", "Together these used 17 vCPU-minutes."]}}